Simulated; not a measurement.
{"formula": "WCoRu", "space_group": "Ima2", "property": "magnetic ground state among collinear orders", "method": {"name": "r²SCAN", "program": "dft", "known_error": "On metals of V to Ni other than oxides and halides in our tests, it told rightly whether a magnet has a net moment or is an antiferromagnet in 82 of 96, made strong magnets' net moments 14% too large on average, and gave moments to 13 of 22 that have no magnetic order. Its competing phases and elements may have used any of our builds. Put on one zero, their energies agreed within 0.13 meV per atom in nine of ten, but about one magnetic run in fifty ended in another state."}, "notes": ["The moments are spins alone, and a site's is that within a sphere whose radius is about 0.4 of its atom's shortest bond.", "The values with spin–orbit coupling rest on a further run, with no atom moved and the spins started along c. All the others leave it out.", "The polarisation is averaged over about 0.1 eV.", "Moments that are too large can reverse the polarisation's sign, as they do in iron.", "r²SCAN puts the magnetic metals Cr, Fe and Co too low in energy beside many of their compounds, so one that has been made can seem unstable, most of all where that element is among its competing phases.", "In our tests r²SCAN made most magnetic metals' net moments too large, a few by over half. A weak moment can be several times too large, and even a large one may not be real."], "caution": "Some of these results are doubtful; see the notes after them.", "structure": {"cell": {"a": 4.667, "b": 5.905, "c": 5.768}, "sites": [["W", "4b", 0.25, 0.1536, 0], ["Co", "4a", 0, 0, 0.3493], ["Ru", "4b", 0.25, 0.652, 0.2067]], "relaxed_in": "r²SCAN", "starting_structure": "a calculated one from the Alexandria database"}, "values": {"magnetic_order": "ferromagnetic", "kind_of_order_is_decided_in_this_method": false, "net_moment_μB_per_formula_unit": 0.5, "magnetisation_T": 0.15, "site_moments_μB": {"W": -0.06, "Co": 0.45, "Ru": 0.14}, "spin_polarisation_at_fermi_level_percent": 13, "with_spin_orbit": {"sizes_of_spin_moments_μB": {"Co": 0.46, "Ru": 0.15}, "net_spin_moment_μB_per_formula_unit": 0.52}, "without_it_on_the_same_k_points": {"sizes_of_spin_moments_μB": {"Co": 0.48, "Ru": 0.15}, "net_spin_moment_μB_per_formula_unit": 0.53}, "list_of_orders": [{"order": "parallel spins", "energy_meV_per_magnetic_atom": 0}, {"order": "spins opposed in all of the Co–Co pairs at 2.33 Å and all at 4.13 Å (no moment on Ru)", "energy_meV_per_magnetic_atom": 3.7}, {"order": "spins opposed in all of the Co–Co pairs at 2.33 Å and half at 4.13 Å (no moment on Ru)", "energy_meV_per_magnetic_atom": 4.6}]}, "ground_state": {"method": "r²SCAN", "program": "dft", "energy_above_hull_meV_per_atom": 119}, "notes_on_the_results": {"notes": ["By their coarse meshes of k-points, the list's energies can be several meV off.", "The magnetic order is undecided, since the lowest states are too close to rank with confidence. One of them has opposed spins and no net moment, and the values are for another. DFT often gives a metal weak moments that the real one lacks, so this one's may not be real.", "This is the lowest state found from ten collinear starts. The list's distances and energies, per Co, are from rougher runs with fewer k-points, on the structure relaxed from parallel spins. With the two compared states relaxed and with the full k-points, the best other state lies 3.1 meV per Co higher. The list leaves out further states, from +4.8 up."]}}